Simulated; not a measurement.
{"formula": "Y6C2Te3S", "space_group": "C2/m", "property": "electric field gradients and quadrupole couplings", "method": {"name": "r²SCAN", "program": "dft", "known_error": "In our tests on 74 crystals, 83 quadrupole couplings of various elements lay typically 10% from the measured ones, and within 25% four times in five, though small ones can be far off."}, "notes": ["The gradients are for atoms at rest. Vzz is the tensor's principal value of largest size. A coupling is the size of eQVzz/h, for the isotope's tabulated quadrupole moment Q (Stone, IAEA, INDC(NDS)-0833, 2021). A site's number counts its element's sites in the structure's order.", "Spin–orbit coupling is left out, which can move the gradients at and beside Te. In our tests it moved some heavy elements' by next to nothing, and Bi's in Bi₂Se₃ by over half."], "caution": "Some of these results are doubtful; see the notes after them.", "structure": {"cell": {"a": 6.808, "b": 11.785, "c": 7.323, "beta": 108.07}, "sites": [["Y", "4i", 0.2063, 0, 0.1925], ["Y", "8j", 0.2446, 0.3208, 0.1962], ["C", "4g", 0, 0.1675, 0], ["Te", "2c", 0, 0, 0.5], ["Te", "4h", 0, 0.3399, 0.5], ["S", "2b", 0, 0.5, 0]], "relaxed_in": "r²SCAN", "starting_structure": "a calculated one from the Alexandria database"}, "values": {"sites": {"Y1": {"Vzz_1e21_V_per_m2": 3.79, "asymmetry": 0.93}, "Y2": {"Vzz_1e21_V_per_m2": 4.01, "asymmetry": 0.91}, "C": {"Vzz_1e21_V_per_m2": 0.06, "asymmetry": 0.85}, "Te1": {"Vzz_1e21_V_per_m2": 11.1, "asymmetry": 0.48}, "Te2": {"Vzz_1e21_V_per_m2": 10.5, "asymmetry": 0.19}, "S": {"Vzz_1e21_V_per_m2": -0.53, "asymmetry": 0.11, "Vzz_axis": "at 47° to its shortest bond (to Y)", "isotope": "33S", "quadrupole_coupling_size_MHz": 0.886, "highest_NQR_line_MHz": 0.444}}}, "ground_state": {"method": "r²SCAN", "program": "dft", "energy_above_hull_meV_per_atom": 2, "magnetic_order": "none"}, "notes_on_the_results": {"notes": ["By Löwdin's projections, S's p orbital along the axis of Vzz holds 1.61 electrons, and the two across it 1.57 each on average. These counts move charge from anions to cations, so they compare only between sites with like neighbours, and to about 0.03 electron. In our tests an imbalance of under 0.2 electron followed the gradient poorly.", "At Y1, Y2, C, Te1 and Te2, a coarser mesh of k-points may change the gradient by up to a quarter, or by 0.04 × 10²¹ V/m² where it is small.", "Where the asymmetry is near 1, Vzz's sign and axis say little."]}, "run_times": {"this_property": ["r²SCAN single point with electric field gradients, 2 runs (12 atoms): 12 s (360 k-points) and 24 s (672 k-points) on 16 vCPUs (AMD EPYC).", "r²SCAN single point (12 atoms, 360 k-points): 20 s on 16 vCPUs (AMD EPYC).", "Together these used 15 vCPU-minutes."]}}